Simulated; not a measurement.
{"formula": "NbWMo14", "space_group": "P4/mmm", "property": "relaxed structure and formation energy", "method": {"name": "r²SCAN", "program": "dft", "known_error": "On alloys and other crystals with few anions or none in our tests, it missed measured formation enthalpies by 0.05 eV per atom and volumes by 1.5% on average. Its competing phases and elements may have used any of our builds. Put on one zero, their energies agreed within 0.13 meV per atom in nine of ten, but about one magnetic run in fifty ended in another state."}, "notes": ["A learned potential took the relaxation's first steps, and DFT finished it. No distortion of lower symmetry was looked for, except any that an order of spins or orbitals brings, so the crystal may be unstable against one.", "The values with spin–orbit coupling rest on a further run, with no atom moved. All the others leave it out.", "The hull is built from a list of measured and predicted phases of these elements, in the same method. Most of those were relaxed by a learned potential and then loosely by DFT, which in a few left the potential's cell as it was.", "In our tests the cohesive energies of 22 transition metals missed by 0.4 eV per atom on average, and a compound carries its elements' errors in proportion.", "The states at the Fermi level are averaged over about 0.1 eV.", "A label such as Mo1 counts that element's sites, in the structure's order.", "The formation energy is relative to bcc Nb, bcc W and bcc Mo.", "Our list of phases has no other structure of this formula, so none was compared."], "structure": {"cell": {"a": 6.32, "c": 6.32}, "sites": [["Nb", "1a", 0, 0, 0], ["W", "1c", 0.5, 0.5, 0], ["Mo", "1b", 0, 0, 0.5], ["Mo", "1d", 0.5, 0.5, 0.5], ["Mo", "2e", 0, 0.5, 0.5], ["Mo", "2f", 0, 0.5, 0], ["Mo", "8r", 0.251, 0.251, 0.2514]], "relaxed_in": "r²SCAN", "before_relaxation": {"source": "a calculated one from the Alexandria database", "space_group": "P4/mmm", "cell": {"a": 6.352, "c": 6.352}, "sites": [["Nb", "1a", 0, 0, 0], ["W", "1c", 0.5, 0.5, 0], ["Mo", "1b", 0, 0, 0.5], ["Mo", "1d", 0.5, 0.5, 0.5], ["Mo", "2e", 0, 0.5, 0.5], ["Mo", "2f", 0, 0.5, 0], ["Mo", "8r", 0.2511, 0.2511, 0.2515]]}}, "values": {"formation_energy_eV_per_atom": -0.026, "energy_above_hull_meV_per_atom": 1, "cohesive_energy_eV_per_atom": 5.85, "band_gap_eV": 0.0, "states_at_fermi_level_per_eV_per_atom": 0.45, "unenhanced_sommerfeld_coefficient_mJ_per_K2_per_mol_of_atoms": 1.07, "density_g_per_cm3": 10.65, "volume_Å3_per_atom": 15.78, "magnetic_order": "none", "formation_energy_with_spin_orbit_eV_per_atom": -0.024, "band_gap_with_spin_orbit_eV": 0.0, "states_at_fermi_level_with_spin_orbit_per_eV_per_atom": 0.45, "dimensions_of_bonding": 3, "is_polar": false, "nearest_neighbours_Å": {"Mo–Mo": 2.72, "W–Mo": 2.73, "Nb–Mo": 2.75}, "neighbours": {"Nb": "14 Mo (8 at 2.75 and 6 at 3.16 Å)", "W": "14 Mo (8 at 2.73 and 6 at 3.16 Å)", "Mo1": "12 Mo (8 at 2.74 and 4 at 3.16 Å) and 2 Nb at 3.16 Å", "Mo2": "12 Mo (8 at 2.72 and 4 at 3.16 Å) and 2 W at 3.16 Å", "Mo3": "14 Mo (8 at 2.73 and 6 at 3.16 Å)", "Mo4": "10 Mo (8 at 2.74 and 2 at 3.16 Å), 2 Nb at 3.16 Å and 2 W at 3.16 Å", "Mo5": "12 Mo (6 at 2.72 to 2.74 and 6 at 3.14 to 3.18 Å), 1 W at 2.73 Å and 1 Nb at 2.75 Å"}, "lowest_mixture_of_other_formulas": [{"formula": "NbMo15", "space_group": "Pm-3m", "share_of_atoms": 0.8, "formation_energy_eV_per_atom": -0.026, "structure_is_by_analogy": true}, {"formula": "NbW5Mo6", "space_group": "Immm", "share_of_atoms": 0.15, "formation_energy_eV_per_atom": -0.044, "structure_is_from": "Alexandria"}, {"formula": "Mo", "share_of_atoms": 0.05}], "energy_above_that_mixture_meV_per_atom": 1}, "notes_on_the_results": {"notes": ["The relaxed crystal is itself among the listed phases, one from Alexandria.", "No lower state came from starting with parallel or opposed spins."]}, "run_times": {"relaxation_and_ground_state": ["The learned potential PET-MAD, first guess at the structure, which DFT may not use (16 atoms): 14 s on 4 vCPUs (AMD EPYC).", "r²SCAN single point, 7 runs (16 atoms): from 12 s (128 k-points, light settings) to 29 s (128 k-points, spin-polarised, light settings) on 4 vCPUs (AMD EPYC), summing to 2.5 min.", "r²SCAN single point, 4 runs: from 11 s (16 atoms, 128 k-points, spin-polarised, light settings) to 24 s (32 atoms, 4×4×4 k-mesh, spin-polarised, light settings) on 16 vCPUs (AMD EPYC), summing to 72 s.", "r²SCAN relaxation, 2 runs (16 atoms): 10 s (150 k-points, 6 steps) and 21 s (864 k-points, 4 steps) on 16 vCPUs (AMD EPYC).", "r²SCAN single point with band energies (16 atoms, 200 k-points, bands at 100 k-points): 19 s on 16 vCPUs (AMD EPYC).", "r²SCAN single point with density of states (16 atoms, 5×5×5 k-mesh, 10×10×10 k-mesh for the density of states): 11 s on 16 vCPUs (AMD EPYC).", "r²SCAN+SOC single point with density of states (16 atoms, 5×5×5 k-mesh, 10×10×10 k-mesh for the density of states): 64 s on 16 vCPUs (Intel Xeon).", "Together these used 64 vCPU-minutes."]}}